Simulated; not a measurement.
{"formula": "MoGe2", "space_group": "I4/mmm", "property": "pair of antisites", "of": {"defect": "Ge and Mo on each other's sites", "charge": 0}, "method": {"name": "r²SCAN supercell, relaxed in a fixed cell", "program": "dft", "known_error": "It wasn't checked against measurement; in seven tests a larger cell changed it by up to 0.34 eV, and may change it by more where the two atoms aren't neighbours or leave their sites."}, "notes": ["Two nearby atoms of unlike elements, from among Ge and Mo, were exchanged in a supercell of 48 atoms that repeats every 9.4 Å, and all atoms were relaxed in the fixed cell.", "The remaining notes are on the crystal's structure and ground state.", "A real form can lie above another if it is made at high pressure or temperature. DFT can also misrank two forms, as r²SCAN puts rutile above anatase, and hcp Co above bcc."], "values": {"energy_to_exchange_two_nearby_atoms_eV": 4.57}, "structure": {"cell": {"a": 3.319, "c": 8.192}, "sites": [["Mo", "2a", 0, 0, 0], ["Ge", "4e", 0, 0, 0.3384]], "relaxed_in": "r²SCAN", "starting_structure": "a calculated one from the Materials Project"}, "ground_state": {"method": "r²SCAN", "program": "dft", "energy_above_hull_meV_per_atom": 47, "magnetic_order": "none"}, "notes_on_the_results": {"notes": ["The cheapest pair is Ge–Mo (2.69 Å), whose exchange takes 4.57 eV.", "The mean distance to the atoms that were nearest to each site goes from 2.72 to 2.83 Å with Mo on Ge's site (4 Mo and 6 Ge, which end at 2.46 to 3.26 Å) and from 2.71 to 2.78 Å with Ge on Mo's site (1 Mo and 9 Ge, which end at 2.48 to 3.17 Å). The distances that shorten by 0.4 Å or more, to under 3.6 Å, are 2 Ge–Mo from 3.32 to 2.82 Å. One Mo atom moves by 0.7 Å.", "A learned potential (PET-OMat) gave DFT its first guess, and found no other low minimum by pushing the atoms around this pair, leaving aside any in which it goes back. A further pair was relaxed only with that potential, which puts Ge–Mo (2.77 Å) higher, though it can misrank them.", "The remaining notes are on the crystal's structure and ground state.", "The crystal lies 47 meV per atom above another structure of this formula, a measured one (COD 1528384) in space group Pnma."]}, "run_times": {"this_property": ["The learned potential PET-OMat, relaxations of a supercell with an antisite pair (48 atoms, 2 defect positions): 21 s on 16 vCPUs (Intel Xeon).", "r²SCAN relaxation in a fixed cell, 2 runs (48 atoms, 3×3×3 k-mesh): 54 s (5 steps) and 55 s (6 steps) on 16 vCPUs (AMD EPYC).", "r²SCAN single point, 3 runs (48 atoms): from 72 s (3×3×3 k-mesh, spin-polarised) to 3.0 min (200 k-points) on 16 vCPUs (AMD EPYC), summing to 5.8 min.", "r²SCAN single point, 2 runs (3 atoms): 7 s (432 k-points) and 11 s (3,200 k-points) on 4 vCPUs (AMD EPYC).", "Together these used 2.2 vCPU-hours.", "Its runs, timed or not, include those on the perfect crystal."]}}